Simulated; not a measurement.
{"formula": "LiCoO2", "space_group": "R-3m", "property": "the electronic and static permittivities, Born charges and optical vibrations at Γ", "method": {"name": "the dielectric response, starting from the crystal as relaxed in PBE+D3", "program": "our DFT code", "run_in": "PBE+D3", "as_run": ["Our DFT code calculated the response to a field and the vibrations at Γ by perturbation theory in PBE+D3, for the relaxed crystal."], "by_quantity": ["birefringence: PBE+D3, of the electrons alone, at long wavelengths; in size", "refractive index: PBE+D3, of the electrons alone, at long wavelengths"], "in_general": "Perturbation theory gives the electronic permittivity and, except in most magnets, the Born charges. Where it can't take the ground state's functional, another stands in. Harmonic vibrations give the ions' part. Against measurements, r²SCAN's electronic permittivity was typically 5% off (HSE06's 2%), at worst 31% high or 66% low, and the top frequency 3%. Across 120 crystals, r²SCAN's static permittivity was typically 4% off below 20, and 21% above. Our DFT code gives the electrons' response and force constants. A repeat uses VASP. Our own scripts take slopes where runs give only forces or Berry phases, impose symmetry and sum rules, find the modes, and apply Gonze and Lee's formulas.", "caveats": ["In our tests r²SCAN's ε∞ was 7% above measurement in GaAs, but 29% in Cu₂O, whose band edge has d states."]}, "notes": ["Our DFT code calculated the response to a field and the vibrations at Γ by perturbation theory in PBE+D3, for the relaxed crystal."], "caution": "Some of these results are doubtful; see the notes after them.", "values": {"electronic_permittivity": 8.24, "static_permittivity": 15.9, "refractive_index": 2.871, "birefringence": 0.994, "lowest_optical_vibration_at_Γ_in_cm⁻¹": 248, "highest_vibration_at_Γ_without_the_longitudinal_shift_in_cm⁻¹": 585, "highest_vibration_at_Γ_with_the_longitudinal_shift_in_cm⁻¹": 629}, "structure": {"cell": {"a": 2.827, "c": 13.791}, "sites": [["Li", "3a", 0, 0, 0], ["Co", "3b", 0, 0, 0.5], ["O", "6c", 0, 0, 0.2402]], "relaxed_in": "PBE+D3", "starting_structure": "a measured one from the Crystallography Open Database"}, "notes_on_the_results": {"notes": ["Electronic permittivity ε∞, with the ions held: 10.01 in the plane of a and b and 4.71 along c, with a mean of 8.24. Well below the gap and above the vibrations, the mean gives a refractive index of 2.871, and the birefringence is 0.994, with the lower index for a field along c. In PBE+D3, whose gaps are usually too narrow, the least direct gap is only 1.12 eV, so the index and the figures that follow from it may be too large. In our tests r²SCAN's ε∞ was 7% above measurement in GaAs, but 29% in Cu₂O, whose band edge has d states.", "Born charges in e, as means over directions: Li +1.37 (principal values +1.19, +1.19 and +1.72), Co +2.19 (principal values +0.98, +2.80 and +2.80), O −1.78 (principal values −2.00, −2.00 and −1.35).", "Static permittivity, with the ions free and the cell held: 18.3 in the plane of a and b and 11.1 along c, with a mean of 15.9. Of the 7.67 that the ions add to the mean, 3.11 comes from the vibration at 248 cm⁻¹ (kinetic energy 93% Li), 2.42 from that at 527 cm⁻¹ (66% O and 34% Co) and 2.05 from that at 397 cm⁻¹ (83% Li and 16% O). The polar vibrations' mean frequency, weighted by what each adds and taken over inverse squares, is 325 cm⁻¹.", "Optical vibrations at Γ, without the longitudinal shift, in cm⁻¹: 248* (×2), 397*, 462 (×2), 527* (×2), 530*, 585. Those marked * are infrared-active. The lowest one's kinetic energy is 93% Li, and the highest one's 100% O. With the field that a long polar wave brings, the highest frequency in any direction is 629 cm⁻¹, and that vibration's kinetic energy is 50% O and 41% Li."], "on_the_method": {"caveats": ["In PBE+D3, whose gaps are usually too narrow, the least direct gap is only 1.12 eV, so the index and the figures that follow from it may be too large."]}}, "run_times": {"this_calculation": ["Our DFT code, PBE+D3 DFPT Γ-point phonons, permittivity and Born charges with their ground state (4 atoms, 864 k-points, 864-point k-mesh for the field's response in a reduced basis): 50 s on 4 vCPUs (AMD EPYC)."]}}